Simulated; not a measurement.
{"formula": "LaMgCoGe2", "space_group": "I-4m2", "property": "band gap", "method": {"name": "HSE06, without phonons or spin–orbit coupling", "program": "dft", "known_error": "In our tests HSE06 closed several narrow gaps, of up to 0.3 eV, and an optical one of 0.75 eV. A zero can also be false where the real crystal has a lower symmetry."}, "notes": ["The remaining notes are on the crystal's structure and ground state.", "r²SCAN puts the magnetic metals Cr, Fe and Co too low in energy beside many of their compounds, so one that has been made can seem unstable, most of all where that element is among its competing phases.", "r²SCAN can give a metal moments that are too large, or that the real one lacks, and can choose the wrong order."], "structure": {"cell": {"a": 4.25, "c": 10.962}, "sites": [["La", "2a", 0, 0, 0], ["Mg", "2c", 0, 0.5, 0.25], ["Co", "2d", 0, 0.5, 0.75], ["Ge", "4e", 0, 0, 0.3826]], "relaxed_in": "r²SCAN", "starting_structure": "a calculated one from the Open Quantum Materials Database"}, "values": {"band_gap_eV": 0.0}, "ground_state": {"method": "r²SCAN", "program": "dft", "energy_above_hull_meV_per_atom": 91, "band_gap_eV": 0.0, "magnetic_order": "antiferromagnetic"}, "run_times": {"this_property": ["HSE06 single point with band energies (10 atoms, 90 k-points, bands at 14 k-points, spin-polarised): 90 s on 16 vCPUs (AMD EPYC).", "HSE06 single point (10 atoms, 90 k-points, spin-polarised): 3.3 min on 16 vCPUs (AMD EPYC).", "Together these used 77 vCPU-minutes."]}}